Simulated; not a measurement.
{"formula": "SrCuSbTe3", "space_group": "P2_1/m", "property": "Seebeck coefficient against doping and temperature", "of": {"carriers": "holes"}, "method": {"name": "Boltzmann equation at a constant relaxation time, on r²SCAN's bands with spin–orbit coupling and without rVV10", "program": "The DFT code and BoltzTraP2 26.3.1", "known_error": "In our tests on 18 doped crystals with gaps under 1 eV in r²SCAN, it missed 76 measured coefficients by 24 μV/K in the median, and nine in ten by under 100. Our checks add no k-points between the lines that a note describes, so a value can occasionally be off by several times what they show, above all where many bands cross near an edge, as in a supercell."}, "notes": ["The undoped values hang on the gap, and the coefficient above all on the assumption that electrons and holes have the same relaxation time. At 300 K they hold only for a perfect crystal, since a real one's defects can outnumber so few carriers.", "Each mass is that of one parabolic band with as many holes and the same conductivity or Seebeck coefficient. Those are of the holes alone, and count the undoped crystal's own among them.", "While one sign of carrier conducts, the coefficient depends on how the relaxation time changes with energy, and not on its length. The second set of values has scattering in proportion to the density of states, which in doped crystals missed measurements by more, nearly always falling short, and sometimes had the wrong sign.", "The highest power factor is sought among the dopings of 10¹⁷ to 10²¹ per cm³ that give the coefficient the carriers' own sign, and leave the Fermi level within 0.5 eV of the gap.", "Doping only moves the Fermi level in the static crystal's bands, which is crude at 10²¹ per cm³. Phonon drag and polarons are left out, and whether the crystal can be so doped or so heated isn't calculated.", "The remaining notes are on the crystal's structure and ground state.", "r²SCAN+rVV10 puts Cu's and Ag's filled d levels too high, so such a compound's gap is typically 0.6 to 1.1 eV too narrow, and can close.", "With spin–orbit coupling a gap in r²SCAN+rVV10 is usually too narrow, so it needn't be nearer the real one than the gap without."], "caution": "Some of these results are doubtful; see the notes after them.", "structure": {"cell": {"a": 9.194, "b": 4.318, "c": 9.451, "beta": 102.59}, "sites": [["Sr", "2e", 0.1722, 0.25, 0.2491], ["Cu", "2e", 0.0653, 0.25, 0.5685], ["Sb", "2e", 0.663, 0.25, 0.1492], ["Te", "2e", 0.1105, 0.25, 0.8706], ["Te", "2e", 0.5654, 0.25, 0.8215], ["Te", "2e", 0.7765, 0.25, 0.4783]], "relaxed_in": "r²SCAN+rVV10", "starting_structure": "a calculated one from the Alexandria database"}, "values": {"net_doping_per_cm3": [1e+18, 1e+19, 1e+20, 1e+21], "seebeck_coefficient_microvolt_per_K": {"300 K": [603, 405, 204, 5], "600 K": [11, 400, 236, 22], "900 K": [-82, 68, 241, 49]}, "seebeck_coefficient_with_scattering_by_density_of_states_microvolt_per_K": {"300 K": [622, 427, 230, 2], "600 K": [-301, 278, 256, 14], "900 K": [-197, -128, 222, 28]}, "seebeck_coefficient_by_axis_microvolt_per_K": {"best conducting": {"300 K": [604, 406, 205, 2], "600 K": [89, 408, 235, 15], "900 K": [-24, 124, 241, 36]}, "second": {"300 K": [540, 344, 155, 81], "600 K": [-488, -123, 289, 160], "900 K": [-375, -387, 356, 210]}, "third": {"300 K": [572, 375, 163, 99], "600 K": [-214, 380, 206, 177], "900 K": [-172, -16, 45, 202]}}, "conductivity_over_relaxation_time_1e18_per_ohm_m_s": {"300 K": [0.032, 0.32, 3.2, 21], "600 K": [0.11, 0.31, 2.9, 20], "900 K": [0.72, 0.7, 2.6, 18]}, "conductivity_over_relaxation_time_by_axis_1e18_per_ohm_m_s": {"best conducting": {"300 K": [0.094, 0.94, 9.3, 61], "600 K": [0.28, 0.89, 8.5, 56], "900 K": [1.8, 1.8, 7.7, 51]}, "second": {"300 K": [0.0013, 0.013, 0.11, 1.6], "600 K": [0.041, 0.014, 0.1, 2.2], "900 K": [0.33, 0.22, 0.15, 3.0]}, "third": {"300 K": [0.001, 0.01, 0.089, 0.39], "600 K": [0.0074, 0.011, 0.063, 0.65], "900 K": [0.056, 0.048, 0.093, 0.95]}}, "undoped_seebeck_coefficient_microvolt_per_K": {"300 K": -364, "600 K": -161, "900 K": -98}, "undoped_seebeck_coefficient_with_scattering_by_density_of_states_microvolt_per_K": {"300 K": -722, "600 K": -338, "900 K": -202}, "undoped_seebeck_coefficient_by_axis_microvolt_per_K": {"best conducting": {"300 K": -260, "600 K": -93, "900 K": -41}, "second": {"300 K": -797, "600 K": -472, "900 K": -372}, "third": {"300 K": -656, "600 K": -314, "900 K": -186}}, "undoped_conductivity_over_relaxation_time_1e18_per_ohm_m_s": {"300 K": 0.00077, "600 K": 0.12, "900 K": 0.73}, "undoped_conductivity_over_relaxation_time_by_axis_1e18_per_ohm_m_s": {"best conducting": {"300 K": 0.0018, "600 K": 0.29, "900 K": 1.8}, "second": {"300 K": 0.00039, "600 K": 0.06, "900 K": 0.35}, "third": {"300 K": 7.4e-05, "600 K": 0.0095, "900 K": 0.058}}, "undoped_carriers_of_each_sign_per_cm3": {"300 K": 5900000000000000.0, "600 K": 1.2e+18, "900 K": 9.2e+18}, "fermi_level_below_the_valence_band_top_eV": {"300 K": [-0.13, -0.07, 0.0, 0.21], "600 K": [-0.26, -0.17, -0.05, 0.21], "900 K": [-0.29, -0.25, -0.1, 0.2]}, "conductivity_mass_in_electron_masses": {"300 K": [0.88, 0.88, 0.89, 1.3], "600 K": [0.96, 0.96, 0.98, 1.4], "900 K": [1.1, 1.1, 1.1, 1.6]}, "seebeck_mass_in_electron_masses": {"300 K": [2.3, 2.3, 2.1, null], "600 K": [1.5, 1.5, 1.4, 0.37], "900 K": [1.2, 1.2, 1.1, 0.55]}, "highest_power_factor_over_relaxation_time_1e10_W_per_m_K2_s": {"300 K": 13, "600 K": 17, "900 K": 18}, "doping_at_that_power_factor_per_cm3": {"300 K": 1e+20, "600 K": 2e+20, "900 K": 2e+20}, "seebeck_coefficient_at_that_power_factor_microvolt_per_K": {"300 K": 183, "600 K": 191, "900 K": 183}, "gap_of_these_bands_eV": 0.45}, "ground_state": {"method": "r²SCAN+rVV10", "program": "dft", "energy_above_hull_meV_per_atom": 60, "magnetic_order": "none"}, "notes_on_the_results": {"notes": ["The undoped crystal's own electrons and holes change the coefficient by 10 μV/K or more up to 10¹⁹ per cm³ at 600 K and up to 10²⁰ at 900 K, and the second set's often at heavier doping and lower temperature too. Those values, of which some even have their sign reversed, hang on the gap, and on giving electrons and holes the same relaxation time. r²SCAN usually makes a gap too narrow. HSE06 gives these bands a gap of 0.89 eV.", "The bands have a gap of 0.45 eV, against a gap of 0.61 eV without spin–orbit coupling.", "Within 0.3 eV of their top, the valence bands have maxima at the zone-boundary point k = (0, 0, 0.5) (one valley). Here k is in the reciprocal axes of the conventional cell. Valleys with a barrier of under 15 meV between them count as one. Where two bands cross, the interpolation can make the crossing look like a valley.", "The sums count the calculated bands' states within 1.2 eV of the band edges, with BoltzTraP2's limit on the Fermi function's argument (fd._FD_XMAX) set to 60. For the second set, our script finds the mean squared velocity at each energy in bins of 0.005 meV, on up to eight randomly shifted k-meshes.", "BoltzTraP2 interpolated the bands from 901 k-points that symmetry leaves distinct, and misses further points near the edges by about 1 meV. The crystal's lattice planes lie up to 9.2 Å apart, so each k-point near a band edge was put on a line of 16 across the zone, at right angles to those planes. As a check, the sums were repeated with lines of half as many, and with a Fourier series that is smoother from one line to the next, each time with other random shifts. That changes the given tables of Seebeck coefficients and conductivities by 2% or less, with a coefficient's size taken as at least 86 μV/K and at most 500. A Seebeck mass is also null where the coefficient is under 10 μV/K in size.", "The values without an axis are for grains of all orientations side by side. In so low a symmetry the axes are the conductivity's principal ones, which are found anew at each doping and temperature. It can conduct under 5% as well along the second and along the third as it does at best, so the coefficient there is of little use, and a few carriers of the other sign can set it."]}, "run_times": {"this_property": ["r²SCAN single point, 2 runs (12 atoms): 8 s (24 k-points) and 21 s (100 k-points) on 4 vCPUs (AMD EPYC).", "r²SCAN single point with band energies, 2 runs (12 atoms, 72 k-points): 11 s (bands at 32 k-points) and 25 s (bands at 137 k-points) on 16 vCPUs (AMD EPYC).", "r²SCAN+SOC single point with band energies, 4 runs (12 atoms, 48 k-points): from 24 s (bands at 23 k-points) to 2.1 min (bands at 160 k-points) on 16 vCPUs (Intel Xeon), summing to 5.0 min.", "r²SCAN+SOC single point with band energies, 3 runs (12 atoms, 48 k-points): from 2.3 min (bands at 209 k-points) to 5.4 min (bands at 210 k-points) on 16 vCPUs (Intel Xeon), summing to 12 min.", "BoltzTraP2, band interpolation and Boltzmann transport, 3 runs (12 atoms, 10 bands): from 20 s (901 irreducible k-points) to 32 s (511 irreducible k-points) on 4 vCPUs, summing to 83 s.", "BoltzTraP2, band interpolation and search for valleys (12 atoms, 10 bands, 278 irreducible k-points): 9 s on 4 vCPUs (Intel Xeon).", "Together these used 4.8 vCPU-hours."]}}